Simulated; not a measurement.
{"formula": "LiSrSbS3", "space_group": "P2_1/c", "property": "elastic stiffness", "method": {"name": "r²SCAN, from the stresses under strains of about 1% with the atoms relaxed, at 0 K", "program": "dft", "known_error": "In our tests of r²SCAN on semiconductors and insulators without moments, the bulk modulus was typically 6% from the measured one (167 crystals), and the shear modulus 4%, mostly too high (57)."}, "notes": ["The constants are the independent ones, in Voigt's notation, with x along a and y in the plane of a and b.", "The first three moduli are a polycrystal's, as Hill's means of Reuss's and Voigt's bounds, and they give the sound speeds and the Debye temperature. The hydrostatic bulk modulus is a single crystal's, in the limit of zero pressure. The minimum conductivity is Cahill's estimate of what vibrations alone would carry in the same solid fully disordered, at high temperature, and isn't the crystal's.", "An elastically stable crystal can still have unstable vibrations.", "The values leave out spin–orbit coupling.", "The remaining notes are on the crystal's structure and ground state.", "The gap in r²SCAN is typically 20 to 30% too narrow, by our tests."], "structure": {"cell": {"a": 5.999, "b": 12.4, "c": 7.974, "beta": 90.68}, "sites": [["Li", "4e", 0.2605, 0.2297, 0.1444], ["Sr", "4e", 0.2554, 0.5758, 0.1523], ["Sb", "4e", 0.2311, 0.5929, 0.6505], ["S", "4e", 0.1694, 0.1228, 0.8617], ["S", "4e", 0.2409, 0.0658, 0.3442], ["S", "4e", 0.3194, 0.7292, 0.8663]], "relaxed_in": "r²SCAN", "starting_structure": "a measured one from the Crystallography Open Database"}, "values": {"bulk_modulus_GPa": 30.8, "shear_modulus_GPa": 16.6, "young_modulus_GPa": 42.2, "poisson_ratio": 0.27, "elastically_stable": true, "elastic_constants_GPa": {"C11": 66.5, "C12": 15.2, "C13": 17.3, "C22": 58.5, "C23": 23.9, "C33": 43.2, "C44": 22.0, "C55": 11.9, "C66": 15.7, "C15": 1.1, "C25": 0.9, "C35": 3.0, "C46": -1.4}, "density_g_per_cm3": 3.5, "hydrostatic_bulk_modulus_GPa": 30.4, "bulk_modulus_bounds_GPa": [30.4, 31.2], "shear_modulus_bounds_GPa": [15.8, 17.4], "universal_anisotropy_index": 0.53, "bulk_over_shear_modulus": 1.86, "young_moduli_along_x_y_z_GPa": [58.9, 44.7, 31.0], "linear_compressibilities_along_x_y_z_per_TPa": [9.24, 8.63, 15.0], "longitudinal_sound_speed_km_per_s": 3.89, "transverse_sound_speed_km_per_s": 2.18, "mean_sound_speed_km_per_s": 2.42, "debye_temperature_K": 248, "minimum_lattice_thermal_conductivity_W_per_m_K": 0.54}, "ground_state": {"method": "r²SCAN", "program": "dft", "energy_above_hull_meV_per_atom": 1, "magnetic_order": "none"}, "run_times": {"this_property": ["r²SCAN relaxation in a fixed cell for the elastic constants, 9 runs (24 atoms, 36 k-points): from 18 s (5 steps) to 46 s (6 steps) on 16 vCPUs (AMD EPYC), summing to 4.2 min."]}}